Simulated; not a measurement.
{"formula": "Ba2AlSn2", "space_group": "C2/m", "property": "relaxed structure and formation energy", "method": {"name": "r²SCAN", "program": "dft", "known_error": "On alloys and other crystals with few anions or none in our tests, it missed measured formation enthalpies by 0.05 eV per atom and volumes by 1.5% on average. Its competing phases and elements may have used any of our builds. Put on one zero, their energies agreed within 0.13 meV per atom in nine of ten, but about one magnetic run in fifty ended in another state."}, "notes": ["A learned potential took the relaxation's first steps, and DFT finished it. No distortion of lower symmetry was looked for, except any that an order of spins or orbitals brings, so the crystal may be unstable against one.", "The values with spin–orbit coupling rest on a further run, with no atom moved. All the others leave it out.", "The hull is built from a list of measured and predicted phases of these elements, in the same method. Most of those were relaxed by a learned potential and then loosely by DFT, which in a few left the potential's cell as it was.", "The states at the Fermi level are averaged over about 0.1 eV.", "A label such as Ba1 counts that element's sites, in the structure's order.", "The formation energy is relative to bcc Ba, fcc Al and grey Sn.", "Our list of phases has no other structure of this formula, so none was compared.", "r²SCAN puts grey tin, the reference for Sn, about 0.1 eV per atom too far below white tin, the metal (against the real difference in Mehl et al., arXiv:2010.07168). So a metal's formation energy can be about 0.1 eV too high for each Sn atom, as our fit to measured intermetallics also finds, with a wide scatter. That changes its energy above the hull only where elemental Sn is a competing phase."], "values": {"formation_energy_eV_per_atom": -0.62, "energy_above_hull_meV_per_atom": 64, "cohesive_energy_eV_per_atom": 3.46, "band_gap_eV": 0.0, "states_at_fermi_level_per_eV_per_atom": 0.45, "unenhanced_sommerfeld_coefficient_mJ_per_K2_per_mol_of_atoms": 1.05, "density_g_per_cm3": 4.95, "volume_Å3_per_atom": 36.17, "magnetic_order": "none", "formation_energy_with_spin_orbit_eV_per_atom": -0.623, "band_gap_with_spin_orbit_eV": 0.0, "states_at_fermi_level_with_spin_orbit_per_eV_per_atom": 0.46, "dimensions_of_bonding": 3, "is_polar": false, "nearest_neighbours_Å": {"Al–Sn": 2.63, "Ba–Sn": 3.64, "Ba–Al": 3.66}, "neighbours": {"Ba1": "6 Sn at 3.64 to 3.78 Å, 2 Al at 3.76 Å and 1 Ba at 3.81 Å", "Ba2": "4 Al (2 at 3.66 and 2 at 3.83 Å) and 7 Sn (2 at 3.67, 3 at 3.73 and 2 at 3.78 Å)", "Al": "3 Sn (1 at 2.63 and 2 at 2.69 Å) and 6 Ba (2 at 3.66, 2 at 3.76 and 2 at 3.83 Å)", "Sn1": "2 Al at 2.69 Å, 1 Sn at 2.89 Å and 6 Ba (1 at 3.72, 3 at 3.73 and 2 at 3.78 Å)", "Sn2": "1 Al at 2.63 Å and 7 Ba at 3.64 to 3.78 Å"}, "lowest_mixture_of_other_formulas": [{"formula": "BaSn", "space_group": "Cmcm", "share_of_atoms": 0.533, "formation_energy_eV_per_atom": -0.846, "structure_is_from": "the Materials Project"}, {"formula": "Ba3Al2Sn4", "space_group": "C2/m", "share_of_atoms": 0.3, "formation_energy_eV_per_atom": -0.622, "structure_is_from": "OQMD"}, {"formula": "BaAl4", "space_group": "I4/mmm", "share_of_atoms": 0.167, "formation_energy_eV_per_atom": -0.28, "structure_is_from": "the Materials Project"}], "energy_above_that_mixture_meV_per_atom": 64}, "structure": {"cell": {"a": 13.147, "b": 4.63, "c": 12.56, "beta": 108.87}, "sites": [["Ba", "4i", 0.0888, 0, 0.4065], ["Ba", "4i", 0.3058, 0, 0.8609], ["Al", "4i", 0.4193, 0, 0.1827], ["Sn", "4i", 0.0385, 0, 0.9045], ["Sn", "4i", 0.3502, 0, 0.3571]], "relaxed_in": "r²SCAN", "before_relaxation": {"source": "a calculated one from the Alexandria database", "space_group": "C2/m", "cell": {"a": 13.139, "b": 4.665, "c": 12.611, "beta": 109.61}, "sites": [["Ba", "4i", 0.0895, 0, 0.405], ["Ba", "4i", 0.3054, 0, 0.8615], ["Al", "4i", 0.4153, 0, 0.1799], ["Sn", "4i", 0.0355, 0, 0.9021], ["Sn", "4i", 0.3521, 0, 0.3592]]}}, "notes_on_the_results": {"notes": ["No moments survive from a start with parallel spins."]}, "run_times": {"relaxation_and_ground_state": ["The learned potential PET-MAD, first guess at the structure, which DFT may not use (10 atoms): 22 s on 4 vCPUs (AMD EPYC).", "r²SCAN single point, 2 runs (10 atoms): 21 s (120 k-points, light settings) and 35 s (30 k-points, spin-polarised) on 4 vCPUs (Intel Xeon).", "r²SCAN single point (10 atoms, 120 k-points, spin-polarised, light settings): 12 s on 16 vCPUs (Intel Xeon).", "r²SCAN relaxation, 2 runs (10 atoms): 35 s (288 k-points, 2 steps) and 36 s (135 k-points, 8 steps) on 16 vCPUs (Intel Xeon).", "r²SCAN single point with band energies (10 atoms, 144 k-points, bands at 218 k-points): 20 s on 16 vCPUs (Intel Xeon).", "r²SCAN single point with density of states (10 atoms, 54 k-points, 432-point k-mesh for the density of states): 15 s on 16 vCPUs (Intel Xeon).", "r²SCAN+SOC single point with density of states (10 atoms, 54 k-points, 432-point k-mesh for the density of states): 49 s on 16 vCPUs (Intel Xeon).", "Together these used 50 vCPU-minutes."]}}